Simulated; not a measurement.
{"material": "NiAs₂ on Ge(001)", "family": "metallic compounds on silicon and germanium", "design": {"semiconductor": "Ge", "face": "(001)", "contact": "NiAs2"}, "name": "NiAs₂ on Ge(001)", "semiconductor": "Ge", "semiconductor_face": "(001)", "contact": "NiAs2", "contact_structure": "relaxed from COD 9012572", "contact_space_group": "Pnnm", "spin": "none, so any magnetic order is left out", "terminating_element": null, "segregated_element": null, "method": "Periodic cells of alternating semiconductor and contact, each with two interfaces and its own orientation of the contact, which takes the strain. The learned potential PET-MAD chose each cell's endings and arrangement. Our DFT code then relaxed all but the semiconductor's middle in r²SCAN (PAW, 480 eV). A barrier joins r²SCAN's Fermi level to the bulk's HSE06 band edges through the electrostatic potential in that middle, with spin–orbit coupling in the valence edge. It and the interface energy are means of the cell's two interfaces. The interface energy is against the bulk semiconductor and the strained contact, whose strain energy is the learned potential's, at the chemical potentials given, which are in the middle of any range that is left free, and against the pure element for any added atoms. That with no reservoir has each cell at the potentials that favour it least, of those that the two crystals allow. A relaxation has settled once its forces are under 0.12 eV/Å and the next step promises under 0.03 eV, or once they are under 0.35 eV/Å and two steps have gained under 0.03 eV.", "check_against_measurements": {"summary": "This method failed its comparison with measurements on such contacts. Against published barriers of 12 compound contacts on Si and Ge, half of them sputtered nitrides and most with one reading, it was 0.30 eV off (root mean square). The difference between two contacts was 0.36 eV off, which is worse than the 0.26 eV of predicting none, and had the right sign in only 7 of 18 pairs that differ by 0.2 eV or more. Three of the nitrides, including the worst miss, had an amorphous layer at the interface, which the calculation lacks, but it fails without them too. SiGe and interface energies are unchecked. So these values are this method's, and aren't known to be a real contact's.", "properties": {}}, "known_limit": "In the comparison with measurements, six of the seven contacts on Ge whose electron barriers were calculated under 0.35 eV measure 0.49 to 0.60 eV. So a low calculated electron barrier on Ge, or a high one for holes, is probably not a real contact's.", "notes": ["arsenic's chemical potential is against its layers as r²SCAN relaxed them, which lie much further apart than in grey arsenic", "every interface is clean and at 0 K; the search lets the outer 3 to 4 Å of each crystal mix, which for a reactive metal can take up most or all of the contact, as that may be only 11 Å thick", "the search is short and can miss the lowest arrangement, and the barriers have no image lowering or band bending", "the k-mesh is shifted to leave out the zone's centre, so states at a band's very edge aren't sampled; a negative barrier means that the Fermi level lies in the band, and its size is rough", "VASP supplied the band edges' small steps from the k-mesh to the true extrema, and the spin–orbit shift"], "caution": "Some of these results are doubtful; see the notes after them.", "electron_barrier_eV": 0.59, "hole_barrier_eV": 0.06, "hse06_band_gap_eV": 0.65, "interface_energy_J_per_m2": 0.92, "interface_energy_with_no_reservoir_J_per_m2": 0.95, "values_are": "means over the cells", "cells_without_a_result": 0, "barrier_standard_error_eV": 0.07, "barrier_standard_error_is": "from the 0.14 eV by which such a contact's cells usually scatter", "chemical_potentials_against_the_elements_eV": {"Ge": 0.0, "Ni": -0.42, "As": -0.21}, "cells": [{"contact_face": "(101)", "contact_strains_percent": [-1.6, -4.4], "area_angstrom2": 64.4, "formula": "As40Ge76Ni20", "electron_barrier_eV": 0.68, "hole_barrier_eV": -0.03, "interface_energy_J_per_m2": 0.7, "rough_electron_barriers_at_the_semiconductors_upper_and_lower_faces_from_the_field_in_its_middle_eV": [0.85, 0.52], "k_mesh": [4, 4, 1], "largest_force_eV_per_angstrom": 0.067, "relaxation_settled": true, "thickest_mixed_layer_angstrom": 0.0, "contact_atoms": 60, "contact_atoms_over_3.6_angstrom_from_the_semiconductors": 42, "structure_from_the_learned_potential": {"lattice_angstrom": [[8.027, 0.0, 0.0], [0.0, 8.027, 0.0], [-2.642, 1.323, 42.193]], "species": ["As", "As", "As", "As", "As", "As", "As", "As", "Ni", "Ni", "Ni", "Ni", "As", "As", "As", "As", "Ge", "Ge", "Ge", "Ge", "Ge", "Ge", "Ge", "Ge", "Ge", "Ge", "Ge", "Ge", "Ge", "Ge", "Ge", "Ge", "Ge", "Ge", "Ge", "Ge", "Ge", "Ge", "Ge", "Ge", "Ge", "Ge", "Ge", "Ge", "Ge", "Ge", "Ge", "Ge", "Ge", "Ge", "Ge", "Ge", "Ge", "Ge", "Ge", "Ge", "Ge", "Ge", "Ge", "Ge", "Ge", "Ge", "Ge", "Ge", "Ge", "Ge", "Ge", "Ge", "Ge", "Ge", "Ge", "Ge", "Ge", "Ge", "Ge", "Ge", "Ge", "Ge", "Ge", "Ge", "Ge", "Ge", "Ge", "Ge", "Ge", "Ge", "Ge", "Ge", "Ge", "Ge", "Ge", "Ge", "As", "As", "As", "As", "Ni", "Ni", "Ni", "Ni", "As", "As", "As", "As", "As", "As", "As", "As", "Ni", "Ni", "Ni", "Ni", "As", "As", "As", "As", "As", "As", "As", "As", "Ni", "Ni", "Ni", "Ni", "As", "As", "As", "As", "As", "As", "As", "As", "Ni", "Ni", "Ni", "Ni"], "cartesian_positions_angstrom": [[5.916, 2.956, -17.926], [6.983, 5.909, -17.914], [2.967, 1.893, -17.853], [1.91, 6.97, -17.84], [5.459, 0.366, -16.172], [0.394, 1.453, -16.114], [4.383, 5.46, -16.114], [1.488, 4.374, -16.076], [6.39, 2.406, -15.709], [6.435, 6.382, -15.698], [2.448, 2.353, -15.594], [2.38, 6.432, -15.585], [7.328, 4.368, -15.042], [0.341, 7.35, -14.967], [4.403, 3.321, -14.965], [3.383, 0.341, -14.9], [7.324, 8.002, -12.794], [4.714, 0.064, -12.784], [7.284, 4.074, -12.615], [4.774, 3.989, -12.618], [7.973, 1.992, -11.471], [4.085, 6.074, -11.471], [7.879, 6.082, -11.345], [4.177, 1.991, -11.337], [2.031, 2.012, -10.102], [1.998, 6.048, -10.105], [5.955, 6.041, -9.838], [6.101, 1.983, -9.837], [2.011, 4.028, -8.633], [2.01, 0.014, -8.615], [6.03, 4.013, -8.467], [6.029, 8.025, -8.425], [3.987, 4.011, -7.121], [0.039, 4.027, -7.116], [3.98, 0.014, -7.102], [0.044, 8.021, -7.096], [3.999, 6.021, -5.688], [3.997, 2.016, -5.678], [0.019, 6.019, -5.674], [0.017, 2.014, -5.686], [6.02, 2.007, -4.257], [6.02, 6.02, -4.257], [2.007, 2.007, -4.257], [2.007, 6.02, -4.257], [6.02, 4.013, -2.838], [6.02, 8.027, -2.838], [2.007, 4.013, -2.838], [2.007, 8.027, -2.838], [0.0, 0.0, -1.419], [0.0, 4.013, -1.419], [4.013, 0.0, -1.419], [4.013, 4.013, -1.419], [0.0, 2.007, 0.0], [0.0, 6.02, 0.0], [4.013, 2.007, 0.0], [4.013, 6.02, 0.0], [2.007, 6.02, 1.419], [2.007, 2.007, 1.419], [6.02, 6.02, 1.419], [6.02, 2.007, 1.419], [2.007, 8.027, 2.838], [2.007, 4.013, 2.838], [6.02, 8.027, 2.838], [6.02, 4.013, 2.838], [4.013, 4.013, 4.257], [4.013, 0.0, 4.257], [8.027, 4.013, 4.257], [8.027, 0.0, 4.257], [4.009, 6.019, 5.683], [4.009, 2.006, 5.683], [8.022, 6.019, 5.683], [8.022, 2.006, 5.684], [6.014, 1.971, 7.111], [2.0, 5.984, 7.11], [6.014, 6.046, 7.111], [2.001, 2.033, 7.112], [6.012, 4.007, 8.47], [1.999, 8.02, 8.47], [6.008, 8.02, 8.607], [1.995, 4.008, 8.607], [4.089, 4.0, 9.973], [0.075, 8.014, 9.973], [7.928, 4.008, 9.978], [3.915, 8.022, 9.978], [4.04, 6.013, 11.413], [0.027, 1.999, 11.414], [0.023, 6.01, 11.434], [4.036, 1.996, 11.434], [6.06, 1.257, 12.751], [2.046, 5.27, 12.75], [6.016, 6.677, 12.769], [2.003, 2.664, 12.769], [4.933, 3.842, 14.314], [0.92, 7.856, 14.314], [7.874, 4.832, 14.413], [3.861, 0.818, 14.413], [5.912, 5.839, 15.024], [1.899, 1.825, 15.024], [1.831, 5.846, 15.063], [5.844, 1.832, 15.063], [3.885, 6.778, 15.632], [7.898, 2.765, 15.632], [2.894, 3.852, 15.639], [6.908, 7.866, 15.64], [6.379, 5.274, 17.272], [2.365, 1.261, 17.272], [1.312, 6.326, 17.295], [5.326, 2.312, 17.295], [3.337, 7.292, 17.925], [7.35, 3.278, 17.927], [3.336, 3.28, 17.934], [7.349, 7.292, 17.936], [1.345, 4.26, 18.56], [5.36, 0.245, 18.56], [4.318, 5.303, 18.555], [0.304, 1.289, 18.556], [3.861, 2.762, 20.189], [7.874, 6.773, 20.195], [6.832, 3.801, 20.188], [2.818, 7.821, 20.186], [4.84, 0.77, 20.824], [0.823, 4.783, 20.83], [4.844, 4.782, 20.823], [0.826, 0.766, 20.827], [2.843, 5.76, 21.462], [6.859, 1.743, 21.472], [5.818, 6.8, 21.477], [1.801, 2.788, 21.464], [5.369, 4.254, 23.082], [1.328, 0.24, 23.094], [0.296, 5.288, 23.099], [4.316, 1.29, 23.08], [6.324, 2.262, 23.742], [2.302, 6.282, 23.732], [6.344, 6.258, 23.755], [2.318, 2.248, 23.718]]}, "structure_relaxed_in_r2scan": {"lattice_angstrom": [[8.027, 0.0, 0.0], [0.0, 8.027, 0.0], [-2.718, 1.248, 42.174]], "species": ["As", "As", "As", "As", "As", "As", "As", "As", "Ni", "Ni", "Ni", "Ni", "As", "As", "As", "As", "Ge", "Ge", "Ge", "Ge", "Ge", "Ge", "Ge", "Ge", "Ge", "Ge", "Ge", "Ge", "Ge", "Ge", "Ge", "Ge", "Ge", "Ge", "Ge", "Ge", "Ge", "Ge", "Ge", "Ge", "Ge", "Ge", "Ge", "Ge", "Ge", "Ge", "Ge", "Ge", "Ge", "Ge", "Ge", "Ge", "Ge", "Ge", "Ge", "Ge", "Ge", "Ge", "Ge", "Ge", "Ge", "Ge", "Ge", "Ge", "Ge", "Ge", "Ge", "Ge", "Ge", "Ge", "Ge", "Ge", "Ge", "Ge", "Ge", "Ge", "Ge", "Ge", "Ge", "Ge", "Ge", "Ge", "Ge", "Ge", "Ge", "Ge", "Ge", "Ge", "Ge", "Ge", "Ge", "Ge", "As", "As", "As", "As", "Ni", "Ni", "Ni", "Ni", "As", "As", "As", "As", "As", "As", "As", "As", "Ni", "Ni", "Ni", "Ni", "As", "As", "As", "As", "As", "As", "As", "As", "Ni", "Ni", "Ni", "Ni", "As", "As", "As", "As", "As", "As", "As", "As", "Ni", "Ni", "Ni", "Ni"], "cartesian_positions_angstrom": [[5.963, 3.02, -17.915], [7.033, 5.961, -17.906], [3.02, 1.941, -17.841], [1.951, 7.026, -17.82], [5.456, 0.371, -16.167], [0.394, 1.464, -16.104], [4.38, 5.464, -16.092], [1.498, 4.376, -16.062], [6.386, 2.412, -15.722], [6.435, 6.384, -15.707], [2.448, 2.353, -15.59], [2.38, 6.437, -15.575], [7.334, 4.365, -15.059], [0.332, 7.357, -14.972], [4.399, 3.319, -14.976], [3.393, 0.336, -14.889], [7.292, 7.983, -12.8], [4.693, 0.04, -12.763], [7.258, 4.071, -12.631], [4.747, 3.957, -12.618], [7.951, 1.984, -11.491], [4.073, 6.044, -11.467], [7.882, 6.071, -11.357], [4.149, 1.969, -11.326], [2.002, 1.995, -10.095], [1.991, 6.038, -10.096], [5.958, 6.028, -9.849], [6.087, 1.98, -9.842], [2.003, 4.017, -8.639], [2.004, 0.003, -8.615], [6.024, 4.008, -8.473], [6.022, 8.019, -8.438], [3.978, 4.006, -7.127], [0.035, 4.022, -7.122], [3.975, 0.011, -7.107], [0.039, 8.016, -7.103], [3.996, 6.018, -5.693], [3.994, 2.013, -5.682], [0.02, 6.016, -5.679], [0.017, 2.01, -5.692], [6.02, 2.007, -4.257], [6.02, 6.02, -4.257], [2.007, 2.007, -4.257], [2.007, 6.02, -4.257], [6.02, 4.013, -2.838], [6.02, 8.027, -2.838], [2.007, 4.013, -2.838], [2.007, 8.027, -2.838], [0.0, 0.0, -1.419], [0.0, 4.013, -1.419], [4.013, 0.0, -1.419], [4.013, 4.013, -1.419], [0.0, 2.007, 0.0], [0.0, 6.02, 0.0], [4.013, 2.007, 0.0], [4.013, 6.02, 0.0], [2.007, 6.02, 1.419], [2.007, 2.007, 1.419], [6.02, 6.02, 1.419], [6.02, 2.007, 1.419], [2.007, 8.027, 2.838], [2.007, 4.013, 2.838], [6.02, 8.027, 2.838], [6.02, 4.013, 2.838], [4.013, 4.013, 4.257], [4.013, 0.0, 4.257], [8.027, 4.013, 4.257], [8.027, 0.0, 4.257], [4.008, 6.019, 5.687], [4.007, 2.006, 5.684], [8.021, 6.019, 5.684], [8.022, 2.006, 5.687], [6.012, 1.969, 7.114], [1.998, 5.981, 7.114], [6.015, 6.053, 7.115], [2.002, 2.039, 7.116], [6.01, 4.01, 8.463], [1.996, 8.022, 8.464], [6.009, 8.023, 8.614], [1.996, 4.01, 8.614], [4.089, 4.003, 9.971], [0.075, 8.017, 9.972], [7.927, 4.006, 9.976], [3.913, 8.019, 9.976], [4.049, 6.014, 11.416], [0.038, 2.001, 11.416], [0.018, 6.01, 11.415], [4.034, 1.997, 11.414], [6.045, 1.26, 12.729], [2.03, 5.274, 12.731], [6.031, 6.704, 12.747], [2.022, 2.691, 12.746], [4.984, 3.866, 14.37], [0.971, 7.88, 14.374], [7.925, 4.885, 14.522], [3.911, 0.87, 14.522], [5.952, 5.871, 15.042], [1.939, 1.858, 15.041], [1.874, 5.872, 15.091], [5.888, 1.858, 15.086], [3.924, 6.794, 15.624], [7.936, 2.778, 15.617], [2.931, 3.887, 15.638], [6.943, 7.899, 15.638], [6.389, 5.262, 17.27], [2.373, 1.25, 17.271], [1.298, 6.333, 17.298], [5.312, 2.319, 17.294], [3.332, 7.281, 17.936], [7.346, 3.264, 17.931], [3.32, 3.28, 17.937], [7.333, 7.291, 17.942], [1.333, 4.259, 18.563], [5.349, 0.246, 18.563], [4.321, 5.302, 18.552], [0.306, 1.284, 18.552], [3.848, 2.753, 20.185], [7.858, 6.762, 20.189], [6.821, 3.788, 20.177], [2.806, 7.81, 20.181], [4.83, 0.761, 20.823], [0.812, 4.774, 20.823], [4.834, 4.775, 20.814], [0.815, 0.757, 20.819], [2.832, 5.75, 21.47], [6.85, 1.734, 21.48], [5.806, 6.789, 21.486], [1.788, 2.779, 21.468], [5.346, 4.242, 23.074], [1.292, 0.229, 23.092], [0.281, 5.264, 23.09], [4.3, 1.271, 23.074], [6.302, 2.241, 23.73], [2.278, 6.268, 23.729], [6.319, 6.242, 23.748], [2.294, 2.234, 23.706]]}}, {"contact_face": "(011)", "contact_strains_percent": [3.2, -3.1], "area_angstrom2": 96.6, "formula": "As44Ge100Ni24", "electron_barrier_eV": 0.57, "hole_barrier_eV": 0.09, "interface_energy_J_per_m2": 0.92, "rough_electron_barriers_at_the_semiconductors_upper_and_lower_faces_from_the_field_in_its_middle_eV": [0.43, 0.71], "k_mesh": [4, 2, 1], "largest_force_eV_per_angstrom": 0.045, "relaxation_settled": true, "thickest_mixed_layer_angstrom": 0.0, "contact_atoms": 68, "contact_atoms_over_3.6_angstrom_from_the_semiconductors": 44, "structure_from_the_learned_potential": {"lattice_angstrom": [[8.027, 0.0, 0.0], [0.0, 12.04, 0.0], [-2.008, 3.337, 35.391]], "species": ["Ni", "Ni", "Ni", "Ni", "Ni", "Ni", "As", "As", "As", "As", "As", "As", "As", "As", "As", "As", "As", "As", "Ni", "Ni", "Ni", "Ni", "Ni", "Ni", "Ge", "Ge", "Ge", "Ge", "Ge", "Ge", "Ge", "Ge", "Ge", "Ge", "Ge", "Ge", "Ge", "Ge", "Ge", "Ge", "Ge", "Ge", "Ge", "Ge", "Ge", "Ge", "Ge", "Ge", "Ge", "Ge", "Ge", "Ge", "Ge", "Ge", "Ge", "Ge", "Ge", "Ge", "Ge", "Ge", "Ge", "Ge", "Ge", "Ge", "Ge", "Ge", "Ge", "Ge", "Ge", "Ge", "Ge", "Ge", "Ge", "Ge", "Ge", "Ge", "Ge", "Ge", "Ge", "Ge", "Ge", "Ge", "Ge", "Ge", "Ge", "Ge", "Ge", "Ge", "Ge", "Ge", "Ge", "Ge", "Ge", "Ge", "Ge", "Ge", "Ge", "Ge", "Ge", "Ge", "Ge", "Ge", "Ge", "Ge", "Ge", "Ge", "Ge", "Ge", "Ge", "Ge", "Ge", "Ge", "Ge", "Ge", "Ge", "Ge", "Ge", "Ge", "Ge", "Ge", "Ge", "Ge", "Ge", "Ge", "As", "As", "As", "As", "As", "As", "As", "As", "Ni", "Ni", "Ni", "Ni", "Ni", "Ni", "As", "As", "As", "As", "As", "As", "As", "As", "As", "As", "As", "As", "Ni", "Ni", "Ni", "Ni", "Ni", "Ni", "As", "As", "As", "As", "As", "As", "As", "As", "As", "As", "As", "As"], "cartesian_positions_angstrom": [[3.179, 2.648, -15.008], [7.208, 2.615, -15.001], [4.519, 6.669, -14.825], [5.812, 10.672, -14.824], [0.532, 6.649, -14.821], [1.774, 10.665, -14.764], [4.082, 4.565, -13.862], [1.17, 2.949, -13.878], [6.72, 0.527, -13.696], [3.784, 10.898, -13.659], [6.531, 6.867, -13.657], [1.418, 8.529, -13.594], [6.225, 3.652, -13.173], [3.624, 1.298, -13.139], [1.262, 5.269, -12.994], [6.387, 9.261, -12.938], [0.78, 11.683, -12.744], [3.584, 7.659, -12.742], [1.636, 1.713, -12.008], [5.572, 1.71, -11.984], [7.207, 5.349, -11.94], [3.348, 5.435, -11.772], [4.396, 9.619, -11.734], [0.302, 9.497, -11.681], [7.816, 2.956, -11.135], [3.726, 3.119, -11.122], [4.586, 11.772, -10.94], [0.114, 7.209, -10.921], [2.28, 9.865, -10.358], [5.474, 5.828, -10.37], [6.419, 9.918, -10.214], [2.168, 6.102, -9.882], [1.943, 2.042, -9.72], [5.963, 2.088, -9.697], [6.06, 7.89, -8.796], [2.123, 11.853, -8.676], [2.219, 8.133, -8.525], [6.103, 11.944, -8.533], [5.807, 4.186, -8.473], [1.82, 4.116, -8.42], [0.06, 8.006, -7.242], [0.125, 11.987, -7.145], [4.057, 11.993, -7.127], [4.18, 8.046, -7.118], [7.846, 4.076, -7.051], [3.859, 4.036, -7.022], [4.005, 1.98, -5.686], [4.014, 6.055, -5.663], [4.04, 10.026, -5.67], [-0.009, 1.992, -5.713], [-0.005, 6.079, -5.679], [-0.001, 9.985, -5.716], [6.02, 10.033, -4.257], [6.02, 2.007, -4.257], [6.02, 6.02, -4.257], [2.007, 10.033, -4.257], [2.007, 2.007, -4.257], [2.007, 6.02, -4.257], [6.02, 12.04, -2.838], [6.02, 4.013, -2.838], [6.02, 8.027, -2.838], [2.007, 12.04, -2.838], [2.007, 4.013, -2.838], [2.007, 8.027, -2.838], [0.0, 8.027, -1.419], [0.0, 0.0, -1.419], [0.0, 4.013, -1.419], [4.013, 8.027, -1.419], [4.013, 0.0, -1.419], [4.013, 4.013, -1.419], [0.0, 10.033, 0.0], [0.0, 2.007, 0.0], [0.0, 6.02, 0.0], [4.013, 10.033, 0.0], [4.013, 2.007, 0.0], [4.013, 6.02, 0.0], [2.007, 6.02, 1.419], [2.007, 10.033, 1.419], [2.007, 2.007, 1.419], [6.02, 6.02, 1.419], [6.02, 10.033, 1.419], [6.02, 2.007, 1.419], [2.007, 8.027, 2.838], [2.007, 12.04, 2.838], [2.007, 4.013, 2.838], [6.02, 8.027, 2.838], [6.02, 12.04, 2.838], [6.02, 4.013, 2.838], [4.013, 4.013, 4.257], [4.013, 8.027, 4.257], [4.013, 0.0, 4.257], [8.027, 4.013, 4.257], [8.027, 8.027, 4.257], [8.027, 0.0, 4.257], [4.019, 6.022, 5.694], [4.011, 10.03, 5.699], [4.024, 2.006, 5.656], [8.01, 6.024, 5.698], [8.03, 10.029, 5.7], [8.002, 2.006, 5.652], [1.996, 2.035, 7.012], [2.004, 6.006, 7.105], [6.013, 1.963, 7.096], [2.008, 10.044, 7.139], [6.02, 10.009, 7.144], [6.008, 6.05, 7.164], [1.995, 0.102, 8.47], [6.0, 3.971, 8.5], [1.985, 3.968, 8.498], [2.03, 7.992, 8.546], [6.004, 12.013, 8.573], [6.019, 8.052, 8.672], [3.994, 3.885, 9.909], [8.001, 3.904, 9.917], [0.022, 0.03, 9.944], [3.959, 0.042, 9.952], [0.07, 8.034, 10.04], [3.968, 8.063, 10.096], [0.664, 10.111, 11.26], [3.224, 10.153, 11.282], [4.015, 5.871, 11.287], [0.077, 5.888, 11.31], [7.93, 1.98, 11.458], [4.026, 1.985, 11.486], [6.06, 5.744, 12.712], [2.098, 5.534, 12.837], [1.943, 1.951, 12.934], [6.004, 2.027, 13.092], [2.045, 7.932, 13.274], [5.997, 8.12, 13.346], [7.886, 10.507, 13.564], [3.62, 10.904, 13.605], [1.612, 0.003, 14.432], [5.678, -0.046, 14.371], [2.455, 3.827, 14.401], [6.548, 4.128, 14.349], [8.022, 8.275, 14.537], [3.995, 8.526, 14.514], [7.593, 6.022, 15.428], [7.558, 0.449, 15.593], [4.497, 4.372, 15.466], [5.051, 10.149, 15.738], [2.362, 1.883, 15.669], [1.98, 8.484, 15.756], [1.959, 10.872, 16.423], [4.584, 6.815, 16.135], [7.308, 2.859, 16.189], [7.121, 9.169, 16.498], [1.678, 5.093, 16.323], [4.57, 1.074, 16.302], [7.974, 11.126, 17.554], [2.61, 7.033, 17.443], [5.294, 3.052, 17.392], [3.969, 11.119, 17.568], [6.593, 7.05, 17.41], [1.26, 3.032, 17.47], [0.801, 0.978, 18.674], [3.504, 8.98, 18.617], [6.176, 4.943, 18.481], [5.953, 11.4, 18.73], [0.563, 7.35, 18.58], [3.28, 3.288, 18.607], [0.526, 9.723, 19.396], [3.208, 5.655, 19.264], [5.834, 1.727, 19.4], [5.638, 8.095, 19.368], [0.235, 4.04, 19.373], [2.928, 0.07, 19.474]]}, "structure_relaxed_in_r2scan": {"lattice_angstrom": [[8.027, 0.0, 0.0], [0.0, 12.04, 0.0], [-2.025, 3.343, 35.374]], "species": ["Ni", "Ni", "Ni", "Ni", "Ni", "Ni", "As", "As", "As", "As", "As", "As", "As", "As", "As", "As", "As", "As", "Ni", "Ni", "Ni", "Ni", "Ni", "Ni", "Ge", "Ge", "Ge", "Ge", "Ge", "Ge", "Ge", "Ge", "Ge", "Ge", "Ge", "Ge", "Ge", "Ge", "Ge", "Ge", "Ge", "Ge", "Ge", "Ge", "Ge", "Ge", "Ge", "Ge", "Ge", "Ge", "Ge", "Ge", "Ge", "Ge", "Ge", "Ge", "Ge", "Ge", "Ge", "Ge", "Ge", "Ge", "Ge", "Ge", "Ge", "Ge", "Ge", "Ge", "Ge", "Ge", "Ge", "Ge", "Ge", "Ge", "Ge", "Ge", "Ge", "Ge", "Ge", "Ge", "Ge", "Ge", "Ge", "Ge", "Ge", "Ge", "Ge", "Ge", "Ge", "Ge", "Ge", "Ge", "Ge", "Ge", "Ge", "Ge", "Ge", "Ge", "Ge", "Ge", "Ge", "Ge", "Ge", "Ge", "Ge", "Ge", "Ge", "Ge", "Ge", "Ge", "Ge", "Ge", "Ge", "Ge", "Ge", "Ge", "Ge", "Ge", "Ge", "Ge", "Ge", "Ge", "Ge", "Ge", "As", "As", "As", "As", "As", "As", "As", "As", "Ni", "Ni", "Ni", "Ni", "Ni", "Ni", "As", "As", "As", "As", "As", "As", "As", "As", "As", "As", "As", "As", "Ni", "Ni", "Ni", "Ni", "Ni", "Ni", "As", "As", "As", "As", "As", "As", "As", "As", "As", "As", "As", "As"], "cartesian_positions_angstrom": [[3.186, 2.642, -15.019], [7.218, 2.597, -15.016], [4.526, 6.657, -14.832], [5.816, 10.655, -14.825], [0.54, 6.633, -14.835], [1.778, 10.661, -14.775], [4.088, 4.554, -13.872], [1.17, 2.925, -13.851], [6.74, 0.516, -13.71], [3.784, 10.904, -13.671], [6.528, 6.848, -13.681], [1.423, 8.524, -13.618], [6.229, 3.637, -13.199], [3.649, 1.301, -13.162], [1.27, 5.264, -12.997], [6.406, 9.227, -12.959], [0.787, 11.667, -12.72], [3.584, 7.664, -12.769], [1.664, 1.691, -11.994], [5.594, 1.715, -12.013], [7.202, 5.332, -11.985], [3.367, 5.469, -11.798], [4.415, 9.607, -11.784], [0.301, 9.466, -11.696], [7.829, 2.961, -11.132], [3.692, 3.127, -11.145], [4.555, 11.725, -10.909], [0.141, 7.166, -10.931], [2.25, 9.878, -10.34], [5.501, 5.888, -10.354], [6.415, 9.886, -10.234], [2.181, 6.112, -9.869], [1.922, 2.034, -9.699], [5.918, 2.108, -9.714], [6.005, 7.912, -8.755], [2.064, 11.842, -8.653], [2.236, 8.134, -8.504], [6.072, 11.958, -8.563], [5.852, 4.222, -8.488], [1.853, 4.128, -8.415], [0.045, 8.01, -7.253], [0.08, 11.981, -7.14], [4.029, 11.994, -7.137], [4.164, 8.056, -7.065], [7.876, 4.075, -7.048], [3.898, 4.038, -7.034], [4.008, 1.978, -5.693], [4.017, 6.045, -5.654], [4.039, 10.043, -5.654], [-0.014, 1.988, -5.712], [-0.006, 6.082, -5.681], [-0.009, 9.981, -5.717], [6.02, 10.033, -4.257], [6.02, 2.007, -4.257], [6.02, 6.02, -4.257], [2.007, 10.033, -4.257], [2.007, 2.007, -4.257], [2.007, 6.02, -4.257], [6.02, 12.04, -2.838], [6.02, 4.013, -2.838], [6.02, 8.027, -2.838], [2.007, 12.04, -2.838], [2.007, 4.013, -2.838], [2.007, 8.027, -2.838], [0.0, 8.027, -1.419], [0.0, 0.0, -1.419], [0.0, 4.013, -1.419], [4.013, 8.027, -1.419], [4.013, 0.0, -1.419], [4.013, 4.013, -1.419], [0.0, 10.033, 0.0], [0.0, 2.007, 0.0], [0.0, 6.02, 0.0], [4.013, 10.033, 0.0], [4.013, 2.007, 0.0], [4.013, 6.02, 0.0], [2.007, 6.02, 1.419], [2.007, 10.033, 1.419], [2.007, 2.007, 1.419], [6.02, 6.02, 1.419], [6.02, 10.033, 1.419], [6.02, 2.007, 1.419], [2.007, 8.027, 2.838], [2.007, 12.04, 2.838], [2.007, 4.013, 2.838], [6.02, 8.027, 2.838], [6.02, 12.04, 2.838], [6.02, 4.013, 2.838], [4.013, 4.013, 4.257], [4.013, 8.027, 4.257], [4.013, 0.0, 4.257], [8.027, 4.013, 4.257], [8.027, 8.027, 4.257], [8.027, 0.0, 4.257], [4.019, 6.022, 5.694], [4.012, 10.031, 5.703], [4.025, 2.005, 5.653], [8.008, 6.025, 5.704], [8.034, 10.03, 5.707], [8.001, 2.004, 5.651], [1.996, 2.026, 7.008], [2.006, 6.01, 7.108], [6.013, 1.966, 7.093], [2.014, 10.047, 7.152], [6.022, 10.016, 7.146], [6.004, 6.049, 7.171], [2.004, 0.109, 8.479], [5.996, 3.967, 8.494], [1.982, 3.963, 8.486], [2.03, 7.996, 8.55], [6.009, 12.024, 8.57], [6.02, 8.057, 8.669], [3.986, 3.895, 9.899], [7.998, 3.917, 9.902], [0.027, 0.041, 9.944], [3.971, 0.047, 9.96], [0.071, 8.046, 10.044], [3.972, 8.072, 10.101], [0.672, 10.125, 11.26], [3.214, 10.159, 11.279], [4.01, 5.876, 11.282], [0.069, 5.894, 11.299], [7.931, 2.001, 11.45], [4.033, 2.0, 11.493], [6.052, 5.729, 12.715], [2.076, 5.544, 12.826], [1.937, 1.949, 12.93], [6.006, 2.028, 13.081], [2.05, 7.934, 13.275], [5.992, 8.092, 13.366], [7.857, 10.515, 13.544], [3.613, 10.934, 13.595], [1.598, 0.001, 14.424], [5.68, -0.063, 14.364], [2.454, 3.828, 14.398], [6.556, 4.125, 14.337], [8.005, 8.258, 14.536], [3.982, 8.533, 14.527], [7.603, 6.033, 15.426], [7.568, 0.434, 15.58], [4.495, 4.371, 15.455], [5.047, 10.16, 15.723], [2.39, 1.87, 15.646], [1.962, 8.482, 15.751], [1.947, 10.857, 16.403], [4.599, 6.802, 16.13], [7.318, 2.848, 16.16], [7.115, 9.165, 16.492], [1.688, 5.095, 16.319], [4.573, 1.061, 16.302], [7.959, 11.122, 17.536], [2.619, 7.04, 17.433], [5.292, 3.048, 17.371], [3.95, 11.12, 17.554], [6.602, 7.043, 17.397], [1.259, 3.028, 17.439], [0.785, 0.988, 18.646], [3.502, 8.978, 18.597], [6.184, 4.95, 18.445], [5.934, 11.397, 18.714], [0.571, 7.357, 18.564], [3.275, 3.273, 18.589], [0.517, 9.714, 19.381], [3.207, 5.648, 19.234], [5.818, 1.729, 19.383], [5.637, 8.081, 19.352], [0.232, 4.034, 19.354], [2.903, 0.065, 19.462]]}}, {"contact_face": "(010)", "contact_strains_percent": [1.0, -5.7], "area_angstrom2": 96.6, "formula": "As60Ge96Ni30", "electron_barrier_eV": 0.64, "hole_barrier_eV": 0.01, "interface_energy_J_per_m2": 0.98, "k_mesh": [6, 2, 1], "largest_force_eV_per_angstrom": 0.039, "relaxation_settled": true, "thickest_mixed_layer_angstrom": 0.0, "contact_atoms": 90, "contact_atoms_over_3.6_angstrom_from_the_semiconductors": 62, "structure_from_the_learned_potential": {"lattice_angstrom": [[4.013, 4.013, 0.0], [-12.04, 12.04, 0.0], [5.673, -4.832, 38.141]], "species": ["As", "As", "As", "As", "As", "As", "As", "As", "As", "As", "As", "Ni", "Ni", "Ni", "Ni", "Ni", "Ni", "As", "As", "As", "As", "As", "As", "As", "Ge", "Ge", "Ge", "Ge", "Ge", "Ge", "Ge", "Ge", "Ge", "Ge", "Ge", "Ge", "Ge", "Ge", "Ge", "Ge", "Ge", "Ge", "Ge", "Ge", "Ge", "Ge", "Ge", "Ge", "Ge", "Ge", "Ge", "Ge", "Ge", "Ge", "Ge", "Ge", "Ge", "Ge", "Ge", "Ge", "Ge", "Ge", "Ge", "Ge", "Ge", "Ge", "Ge", "Ge", "Ge", "Ge", "Ge", "Ge", "Ge", "Ge", "Ge", "Ge", "Ge", "Ge", "Ge", "Ge", "Ge", "Ge", "Ge", "Ge", "Ge", "Ge", "Ge", "Ge", "Ge", "Ge", "Ge", "Ge", "Ge", "Ge", "Ge", "Ge", "Ge", "Ge", "Ge", "Ge", "Ge", "Ge", "Ge", "Ge", "Ge", "Ge", "Ge", "Ge", "Ge", "Ge", "Ge", "Ge", "Ge", "Ge", "Ge", "Ge", "Ge", "Ge", "Ge", "Ge", "As", "As", "As", "As", "As", "As", "As", "Ni", "Ni", "Ni", "Ni", "Ni", "Ni", "As", "As", "As", "As", "As", "As", "As", "As", "As", "As", "As", "Ni", "Ni", "Ni", "Ni", "Ni", "Ni", "As", "As", "As", "As", "As", "As", "As", "As", "As", "As", "As", "As", "Ni", "Ni", "Ni", "Ni", "Ni", "Ni", "As", "As", "As", "As", "As", "As", "As", "As", "As", "As", "As", "As", "Ni", "Ni", "Ni", "Ni", "Ni", "Ni"], "cartesian_positions_angstrom": [[-9.167, 10.013, -16.071], [0.337, 3.436, -16.02], [-2.53, 8.73, -16.098], [-8.308, 14.799, -16.022], [-3.094, 4.051, -16.017], [-5.811, 9.301, -16.054], [-4.52, 6.665, -14.731], [-7.17, 11.938, -14.655], [-10.254, 12.892, -14.649], [-1.132, 6.003, -14.645], [2.327, 5.416, -14.558], [-2.602, 7.719, -13.996], [-5.945, 8.344, -13.952], [-5.545, 13.278, -13.911], [0.293, 2.518, -13.873], [-8.226, 13.872, -13.824], [0.774, 7.113, -13.81], [-4.097, 11.426, -13.621], [-7.464, 9.916, -13.19], [-4.73, 4.765, -13.152], [-1.156, 4.14, -13.016], [2.305, 3.52, -12.979], [-10.573, 11.217, -12.934], [-4.195, 8.25, -12.407], [0.074, 1.475, -11.74], [0.057, 6.007, -11.724], [-8.065, 13.227, -11.425], [-4.027, 10.383, -11.279], [-4.113, 6.155, -11.2], [-7.969, 10.728, -10.968], [2.075, 5.882, -10.22], [-10.075, 13.895, -10.094], [-1.903, 6.058, -10.096], [-6.101, 13.982, -9.957], [-6.081, 6.123, -9.804], [-5.944, 10.173, -9.75], [-1.958, 3.943, -8.736], [2.002, 3.929, -8.687], [-2.008, 8.013, -8.546], [-10.134, 12.0, -8.54], [-5.991, 8.113, -8.41], [-5.955, 12.133, -8.358], [0.004, 3.986, -7.214], [-3.949, 3.998, -7.199], [3.935, 3.998, -7.125], [-8.08, 12.062, -7.108], [-3.965, 8.019, -7.053], [-7.978, 8.09, -6.979], [-8.022, 10.101, -5.634], [-8.046, 14.055, -5.678], [-4.003, 5.976, -5.691], [-3.999, 10.04, -5.653], [-0.013, 2.011, -5.712], [0.007, 6.0, -5.737], [-2.007, 10.033, -4.257], [-6.02, 10.033, -4.257], [2.007, 6.02, -4.257], [-2.007, 6.02, -4.257], [-6.02, 14.047, -4.257], [2.007, 2.007, -4.257], [-6.02, 8.027, -2.838], [-6.02, 12.04, -2.838], [-2.007, 4.013, -2.838], [-2.007, 8.027, -2.838], [-10.033, 12.04, -2.838], [2.007, 4.013, -2.838], [0.0, 8.027, -1.419], [-4.013, 8.027, -1.419], [4.013, 4.013, -1.419], [0.0, 4.013, -1.419], [-4.013, 12.04, -1.419], [-8.027, 12.04, -1.419], [-4.013, 6.02, 0.0], [-4.013, 10.033, 0.0], [0.0, 2.007, 0.0], [0.0, 6.02, 0.0], [-8.027, 10.033, 0.0], [-8.027, 14.047, 0.0], [2.007, 6.02, 1.419], [-2.007, 6.02, 1.419], [-6.02, 14.047, 1.419], [2.007, 2.007, 1.419], [-2.007, 10.033, 1.419], [-6.02, 10.033, 1.419], [-2.007, 4.013, 2.838], [-2.007, 8.027, 2.838], [-10.033, 12.04, 2.838], [2.007, 4.013, 2.838], [-6.02, 8.027, 2.838], [-6.02, 12.04, 2.838], [4.013, 4.013, 4.257], [0.0, 4.013, 4.257], [-4.013, 12.04, 4.257], [-8.027, 12.04, 4.257], [0.0, 8.027, 4.257], [-4.013, 8.027, 4.257], [-0.004, 2.023, 5.75], [0.073, 6.032, 5.691], [-8.07, 10.035, 5.652], [-8.086, 14.047, 5.74], [-3.961, 6.021, 5.681], [-4.059, 10.009, 5.607], [-2.056, 9.951, 6.954], [-6.052, 9.957, 7.019], [-10.043, 10.053, 7.12], [-1.906, 6.06, 7.113], [-1.997, 2.082, 7.241], [1.962, 2.074, 7.278], [-6.089, 7.893, 8.347], [-5.962, 11.952, 8.395], [-1.917, 8.086, 8.536], [-10.143, 12.011, 8.66], [-1.961, 4.159, 8.657], [1.94, 4.143, 8.775], [-4.062, 7.334, 9.555], [-7.937, 11.911, 9.777], [-4.0, 11.694, 9.865], [-3.969, 4.829, 10.0], [3.953, 4.024, 10.289], [-0.069, 4.538, 10.302], [-7.851, 9.814, 10.984], [-1.476, 6.849, 11.511], [-2.314, 2.5, 11.55], [1.142, 1.881, 11.587], [-7.329, 13.296, 11.73], [-4.585, 8.145, 11.773], [-3.943, 10.653, 12.212], [-8.816, 14.965, 12.379], [-3.822, 4.191, 12.398], [-0.305, 3.505, 12.442], [-2.493, 8.801, 12.489], [-6.106, 9.723, 12.53], [-9.454, 10.342, 12.567], [1.676, 4.619, 13.129], [-10.92, 12.056, 13.219], [-1.794, 5.172, 13.222], [-4.879, 6.122, 13.234], [-7.535, 11.395, 13.309], [-8.957, 14.01, 14.591], [-6.238, 8.762, 14.632], [0.274, 7.276, 14.595], [-5.507, 13.343, 14.67], [-0.346, 2.587, 14.592], [-2.88, 8.048, 14.648], [-4.075, 11.738, 15.574], [-4.816, 6.986, 15.423], [-7.478, 12.327, 15.462], [1.74, 5.54, 15.355], [-10.894, 12.949, 15.4], [-1.609, 6.192, 15.426], [-5.982, 10.617, 16.21], [-2.728, 9.936, 16.191], [-9.413, 11.234, 16.207], [-0.163, 4.454, 16.154], [3.23, 3.842, 16.141], [-3.512, 5.135, 16.173], [-8.034, 8.637, 17.678], [-4.706, 7.94, 17.579], [-7.407, 13.255, 17.594], [-2.176, 2.473, 17.511], [1.217, 1.833, 17.556], [-1.473, 7.156, 17.576], [-6.111, 9.695, 18.402], [-2.791, 8.999, 18.373], [-9.52, 10.327, 18.399], [-0.268, 3.538, 18.312], [-8.902, 14.944, 18.314], [-3.588, 4.234, 18.341], [-7.596, 11.396, 19.159], [-4.2, 10.757, 19.204], [-11.012, 12.015, 19.121], [-1.67, 5.291, 19.137], [1.657, 4.596, 19.039], [-4.903, 6.074, 19.142], [-6.214, 8.776, 20.561], [-2.864, 8.094, 20.543], [-5.596, 13.4, 20.573], [-0.393, 2.616, 20.507], [-9.006, 14.035, 20.507], [0.367, 7.308, 20.525], [-4.104, 11.703, 21.359], [-4.768, 7.038, 21.29], [-7.526, 12.319, 21.314], [1.711, 5.505, 21.146], [-10.942, 12.942, 21.255], [-1.56, 6.243, 21.294]]}, "structure_relaxed_in_r2scan": {"lattice_angstrom": [[4.013, 4.013, 0.0], [-12.04, 12.04, 0.0], [5.664, -4.823, 38.095]], "species": ["As", "As", "As", "As", "As", "As", "As", "As", "As", "As", "As", "Ni", "Ni", "Ni", "Ni", "Ni", "Ni", "As", "As", "As", "As", "As", "As", "As", "Ge", "Ge", "Ge", "Ge", "Ge", "Ge", "Ge", "Ge", "Ge", "Ge", "Ge", "Ge", "Ge", "Ge", "Ge", "Ge", "Ge", "Ge", "Ge", "Ge", "Ge", "Ge", "Ge", "Ge", "Ge", "Ge", "Ge", "Ge", "Ge", "Ge", "Ge", "Ge", "Ge", "Ge", "Ge", "Ge", "Ge", "Ge", "Ge", "Ge", "Ge", "Ge", "Ge", "Ge", "Ge", "Ge", "Ge", "Ge", "Ge", "Ge", "Ge", "Ge", "Ge", "Ge", "Ge", "Ge", "Ge", "Ge", "Ge", "Ge", "Ge", "Ge", "Ge", "Ge", "Ge", "Ge", "Ge", "Ge", "Ge", "Ge", "Ge", "Ge", "Ge", "Ge", "Ge", "Ge", "Ge", "Ge", "Ge", "Ge", "Ge", "Ge", "Ge", "Ge", "Ge", "Ge", "Ge", "Ge", "Ge", "Ge", "Ge", "Ge", "Ge", "Ge", "Ge", "Ge", "As", "As", "As", "As", "As", "As", "As", "Ni", "Ni", "Ni", "Ni", "Ni", "Ni", "As", "As", "As", "As", "As", "As", "As", "As", "As", "As", "As", "Ni", "Ni", "Ni", "Ni", "Ni", "Ni", "As", "As", "As", "As", "As", "As", "As", "As", "As", "As", "As", "As", "Ni", "Ni", "Ni", "Ni", "Ni", "Ni", "As", "As", "As", "As", "As", "As", "As", "As", "As", "As", "As", "As", "Ni", "Ni", "Ni", "Ni", "Ni", "Ni"], "cartesian_positions_angstrom": [[-9.179, 10.004, -16.062], [0.327, 3.434, -15.996], [-2.503, 8.743, -16.06], [-8.3, 14.815, -15.986], [-3.095, 4.06, -15.995], [-5.835, 9.296, -16.046], [-4.482, 6.69, -14.728], [-7.159, 11.924, -14.637], [-10.253, 12.875, -14.635], [-1.126, 6.002, -14.64], [2.342, 5.393, -14.527], [-2.559, 7.742, -14.0], [-5.928, 8.345, -13.952], [-5.56, 13.305, -13.912], [0.316, 2.516, -13.861], [-8.227, 13.859, -13.798], [0.787, 7.103, -13.792], [-4.118, 11.455, -13.573], [-7.455, 9.892, -13.171], [-4.705, 4.778, -13.153], [-1.146, 4.129, -13.019], [2.321, 3.521, -12.929], [-10.591, 11.206, -12.939], [-4.198, 8.211, -12.391], [0.064, 1.552, -11.69], [0.061, 6.005, -11.706], [-8.075, 13.181, -11.388], [-4.056, 10.341, -11.264], [-4.132, 6.14, -11.171], [-7.975, 10.691, -10.954], [2.06, 5.9, -10.177], [-10.075, 13.895, -10.063], [-1.912, 6.065, -10.084], [-6.112, 13.969, -9.961], [-6.106, 6.099, -9.788], [-5.959, 10.147, -9.721], [-1.964, 3.956, -8.71], [2.006, 3.936, -8.66], [-2.034, 8.005, -8.525], [-10.132, 11.986, -8.523], [-6.009, 8.088, -8.396], [-5.958, 12.123, -8.348], [0.002, 3.981, -7.2], [-3.967, 4.003, -7.191], [3.943, 3.996, -7.109], [-8.078, 12.052, -7.104], [-3.984, 8.014, -7.043], [-7.988, 8.082, -6.969], [-8.023, 10.092, -5.631], [-8.047, 14.048, -5.676], [-4.006, 5.98, -5.686], [-4.002, 10.034, -5.649], [-0.011, 2.008, -5.705], [0.009, 6.0, -5.736], [-2.007, 10.033, -4.257], [-6.02, 10.033, -4.257], [2.007, 6.02, -4.257], [-2.007, 6.02, -4.257], [-6.02, 14.047, -4.257], [2.007, 2.007, -4.257], [-6.02, 8.027, -2.838], [-6.02, 12.04, -2.838], [-2.007, 4.013, -2.838], [-2.007, 8.027, -2.838], [-10.033, 12.04, -2.838], [2.007, 4.013, -2.838], [0.0, 8.027, -1.419], [-4.013, 8.027, -1.419], [4.013, 4.013, -1.419], [0.0, 4.013, -1.419], [-4.013, 12.04, -1.419], [-8.027, 12.04, -1.419], [-4.013, 6.02, 0.0], [-4.013, 10.033, 0.0], [0.0, 2.007, 0.0], [0.0, 6.02, 0.0], [-8.027, 10.033, 0.0], [-8.027, 14.047, 0.0], [2.007, 6.02, 1.419], [-2.007, 6.02, 1.419], [-6.02, 14.047, 1.419], [2.007, 2.007, 1.419], [-2.007, 10.033, 1.419], [-6.02, 10.033, 1.419], [-2.007, 4.013, 2.838], [-2.007, 8.027, 2.838], [-10.033, 12.04, 2.838], [2.007, 4.013, 2.838], [-6.02, 8.027, 2.838], [-6.02, 12.04, 2.838], [4.013, 4.013, 4.257], [0.0, 4.013, 4.257], [-4.013, 12.04, 4.257], [-8.027, 12.04, 4.257], [0.0, 8.027, 4.257], [-4.013, 8.027, 4.257], [-0.005, 2.024, 5.744], [0.062, 6.032, 5.683], [-8.054, 10.038, 5.644], [-8.071, 14.044, 5.738], [-3.965, 6.022, 5.679], [-4.05, 10.009, 5.6], [-2.055, 9.956, 6.95], [-6.037, 9.977, 7.008], [-10.02, 10.056, 7.102], [-1.913, 6.068, 7.103], [-2.002, 2.075, 7.222], [1.961, 2.06, 7.261], [-6.078, 7.915, 8.326], [-5.944, 11.973, 8.385], [-1.909, 8.097, 8.548], [-10.137, 12.0, 8.656], [-1.964, 4.156, 8.639], [1.952, 4.124, 8.742], [-4.059, 7.366, 9.55], [-7.923, 11.925, 9.759], [-3.978, 11.735, 9.858], [-3.96, 4.872, 9.975], [3.945, 4.027, 10.283], [-0.061, 4.456, 10.267], [-7.85, 9.854, 10.98], [-1.46, 6.858, 11.531], [-2.333, 2.491, 11.514], [1.138, 1.889, 11.603], [-7.346, 13.281, 11.742], [-4.59, 8.165, 11.765], [-3.922, 10.618, 12.166], [-8.823, 14.971, 12.379], [-3.818, 4.199, 12.387], [-0.326, 3.502, 12.446], [-2.475, 8.77, 12.507], [-6.122, 9.713, 12.544], [-9.491, 10.316, 12.59], [1.661, 4.638, 13.116], [-10.923, 12.057, 13.228], [-1.794, 5.186, 13.224], [-4.886, 6.133, 13.232], [-7.569, 11.368, 13.319], [-8.955, 13.998, 14.584], [-6.212, 8.761, 14.639], [0.266, 7.256, 14.578], [-5.532, 13.327, 14.651], [-0.336, 2.584, 14.585], [-2.867, 8.056, 14.657], [-4.086, 11.735, 15.571], [-4.802, 6.982, 15.43], [-7.492, 12.315, 15.464], [1.743, 5.531, 15.34], [-10.898, 12.94, 15.401], [-1.617, 6.185, 15.43], [-6.008, 10.613, 16.231], [-2.732, 9.921, 16.196], [-9.448, 11.206, 16.2], [-0.165, 4.452, 16.147], [3.222, 3.834, 16.126], [-3.512, 5.103, 16.155], [-8.059, 8.649, 17.648], [-4.712, 7.945, 17.574], [-7.422, 13.258, 17.579], [-2.183, 2.453, 17.498], [1.212, 1.833, 17.545], [-1.497, 7.158, 17.573], [-6.118, 9.698, 18.397], [-2.796, 9.009, 18.376], [-9.527, 10.327, 18.395], [-0.266, 3.537, 18.292], [-8.898, 14.947, 18.294], [-3.586, 4.225, 18.316], [-7.597, 11.401, 19.143], [-4.201, 10.781, 19.192], [-11.003, 12.016, 19.109], [-1.67, 5.29, 19.118], [1.674, 4.585, 19.042], [-4.885, 6.076, 19.118], [-6.219, 8.782, 20.541], [-2.869, 8.131, 20.536], [-5.594, 13.413, 20.561], [-0.376, 2.622, 20.458], [-8.978, 14.067, 20.487], [0.363, 7.328, 20.497], [-4.114, 11.717, 21.348], [-4.765, 7.05, 21.26], [-7.527, 12.334, 21.285], [1.715, 5.513, 21.119], [-10.933, 12.959, 21.224], [-1.58, 6.252, 21.262]]}}, {"contact_face": "(100)", "contact_strains_percent": [6.3, -1.6], "area_angstrom2": 64.4, "formula": "As30Ge60Ni16", "electron_barrier_eV": 0.48, "hole_barrier_eV": 0.17, "interface_energy_J_per_m2": 1.08, "k_mesh": [6, 2, 1], "largest_force_eV_per_angstrom": 0.07, "relaxation_settled": true, "thickest_mixed_layer_angstrom": 0.1, "contact_atoms": 46, "contact_atoms_over_3.6_angstrom_from_the_semiconductors": 28, "structure_from_the_learned_potential": {"lattice_angstrom": [[4.013, 4.013, 0.0], [-8.027, 8.027, 0.0], [2.829, -2.858, 33.125]], "species": ["As", "As", "As", "Ni", "Ni", "Ni", "As", "As", "As", "As", "As", "As", "Ni", "Ge", "Ni", "Ge", "Ge", "Ge", "Ge", "Ge", "Ge", "Ge", "Ge", "Ge", "Ge", "Ge", "Ge", "Ge", "Ge", "Ge", "Ge", "Ge", "Ge", "Ge", "Ge", "Ge", "Ge", "Ge", "Ge", "Ge", "Ge", "Ge", "Ge", "Ge", "Ge", "Ge", "Ge", "Ge", "Ge", "Ge", "Ge", "Ge", "Ge", "Ge", "Ge", "Ge", "Ge", "Ge", "Ge", "Ge", "Ge", "Ge", "Ge", "Ge", "Ge", "Ge", "Ge", "Ge", "Ge", "Ge", "Ge", "Ge", "Ge", "Ni", "Ge", "Ni", "As", "As", "As", "As", "As", "As", "Ni", "Ni", "Ni", "As", "As", "As", "As", "As", "As", "Ni", "Ni", "Ni", "As", "As", "As", "As", "As", "As", "Ni", "Ni", "Ni", "As", "As", "As"], "cartesian_positions_angstrom": [[3.175, 4.706, -14.195], [-2.224, 9.992, -14.102], [0.479, 7.31, -14.022], [0.649, 2.155, -13.196], [-4.759, 7.471, -13.088], [-2.049, 4.773, -13.022], [2.267, 3.536, -12.311], [-3.218, 8.884, -12.176], [-0.602, 6.305, -11.951], [-6.633, 8.442, -11.779], [-3.998, 5.652, -11.657], [-0.944, 3.146, -11.555], [-3.995, 10.778, -11.052], [1.514, 5.386, -10.877], [-1.45, 8.135, -10.803], [-2.371, 6.138, -9.876], [-5.637, 9.734, -9.876], [-2.341, 10.048, -9.688], [-1.952, 3.889, -8.893], [1.925, 3.943, -8.778], [-2.014, 8.032, -8.336], [-5.904, 7.966, -8.283], [-0.048, 4.04, -7.258], [-3.865, 3.985, -7.186], [3.935, 4.081, -7.184], [-3.962, 7.994, -6.878], [-0.015, 2.068, -5.731], [0.011, 6.006, -5.73], [-3.996, 5.918, -5.632], [-4.025, 10.117, -5.667], [-2.007, 10.033, -4.257], [2.007, 2.007, -4.257], [2.007, 6.02, -4.257], [-2.007, 6.02, -4.257], [-6.02, 8.027, -2.838], [2.007, 4.013, -2.838], [-2.007, 4.013, -2.838], [-2.007, 8.027, -2.838], [0.0, 8.027, -1.419], [-4.013, 8.027, -1.419], [4.013, 4.013, -1.419], [0.0, 4.013, -1.419], [-4.013, 6.02, 0.0], [-4.013, 10.033, 0.0], [0.0, 2.007, 0.0], [0.0, 6.02, 0.0], [2.007, 6.02, 1.419], [-2.007, 6.02, 1.419], [-2.007, 10.033, 1.419], [2.007, 2.007, 1.419], [-2.007, 4.013, 2.838], [-2.007, 8.027, 2.838], [-6.02, 8.027, 2.838], [2.007, 4.013, 2.838], [4.013, 4.013, 4.257], [0.0, 4.013, 4.257], [0.0, 8.027, 4.257], [-4.013, 8.027, 4.257], [0.081, 1.993, 5.667], [-0.109, 6.036, 5.632], [-4.033, 6.03, 5.729], [-3.96, 10.017, 5.732], [-2.046, 2.052, 6.873], [-5.959, 9.943, 7.187], [-2.044, 6.161, 7.189], [-1.987, 9.974, 7.256], [1.932, 4.121, 8.279], [-2.013, 3.996, 8.333], [-6.1, 7.929, 8.782], [-2.133, 8.075, 8.895], [-0.001, 3.657, 9.683], [-0.311, 0.366, 9.872], [0.114, 7.644, 9.876], [-1.905, 4.555, 10.799], [-4.659, 7.512, 10.878], [0.735, 2.006, 11.046], [-2.885, 9.067, 11.553], [-0.377, 6.02, 11.66], [2.408, 3.385, 11.776], [-3.738, 5.398, 11.947], [-1.159, 2.785, 12.174], [-6.51, 8.271, 12.307], [-1.255, 7.966, 13.02], [1.442, 5.256, 13.085], [-3.876, 10.667, 13.193], [-2.733, 6.48, 14.021], [-0.051, 3.777, 14.1], [-5.338, 9.178, 14.191], [-2.052, 9.783, 14.41], [3.249, 4.488, 14.47], [0.587, 7.137, 14.372], [-4.562, 7.268, 15.4], [0.759, 1.959, 15.443], [-1.912, 4.613, 15.373], [-3.071, 8.767, 16.396], [2.246, 3.45, 16.441], [-0.4, 6.094, 16.37], [-6.447, 8.128, 16.727], [-1.092, 2.773, 16.755], [-3.736, 5.42, 16.683], [-3.93, 10.651, 17.721], [1.441, 5.275, 17.749], [-1.212, 7.946, 17.679], [-5.431, 9.148, 18.713], [-0.047, 3.758, 18.752], [-2.697, 6.42, 18.654]]}, "structure_relaxed_in_r2scan": {"lattice_angstrom": [[4.013, 4.013, 0.0], [-8.027, 8.027, 0.0], [2.872, -2.857, 33.044]], "species": ["As", "As", "As", "Ni", "Ni", "Ni", "As", "As", "As", "As", "As", "As", "Ni", "Ge", "Ni", "Ge", "Ge", "Ge", "Ge", "Ge", "Ge", "Ge", "Ge", "Ge", "Ge", "Ge", "Ge", "Ge", "Ge", "Ge", "Ge", "Ge", "Ge", "Ge", "Ge", "Ge", "Ge", "Ge", "Ge", "Ge", "Ge", "Ge", "Ge", "Ge", "Ge", "Ge", "Ge", "Ge", "Ge", "Ge", "Ge", "Ge", "Ge", "Ge", "Ge", "Ge", "Ge", "Ge", "Ge", "Ge", "Ge", "Ge", "Ge", "Ge", "Ge", "Ge", "Ge", "Ge", "Ge", "Ge", "Ge", "Ge", "Ge", "Ni", "Ge", "Ni", "As", "As", "As", "As", "As", "As", "Ni", "Ni", "Ni", "As", "As", "As", "As", "As", "As", "Ni", "Ni", "Ni", "As", "As", "As", "As", "As", "As", "Ni", "Ni", "Ni", "As", "As", "As"], "cartesian_positions_angstrom": [[3.135, 4.696, -14.169], [-2.281, 9.979, -14.075], [0.442, 7.292, -13.999], [0.637, 2.11, -13.186], [-4.81, 7.471, -13.071], [-2.11, 4.762, -12.955], [2.229, 3.487, -12.324], [-3.284, 8.868, -12.162], [-0.686, 6.302, -11.962], [-6.643, 8.414, -11.763], [-4.078, 5.659, -11.627], [-1.13, 3.155, -11.299], [-4.032, 10.771, -11.058], [1.38, 5.282, -10.852], [-1.533, 8.137, -10.798], [-2.5, 6.199, -9.851], [-5.618, 9.711, -9.841], [-2.428, 10.083, -9.617], [-1.891, 4.024, -8.87], [1.895, 3.894, -8.736], [-2.024, 8.053, -8.326], [-5.892, 7.968, -8.234], [-0.026, 4.028, -7.201], [-3.866, 3.964, -7.214], [3.923, 4.074, -7.175], [-3.956, 8.002, -6.841], [-0.023, 2.044, -5.711], [0.014, 6.008, -5.718], [-3.979, 5.903, -5.642], [-4.026, 10.123, -5.655], [-2.007, 10.033, -4.257], [2.007, 2.007, -4.257], [2.007, 6.02, -4.257], [-2.007, 6.02, -4.257], [-6.02, 8.027, -2.838], [2.007, 4.013, -2.838], [-2.007, 4.013, -2.838], [-2.007, 8.027, -2.838], [0.0, 8.027, -1.419], [-4.013, 8.027, -1.419], [4.013, 4.013, -1.419], [0.0, 4.013, -1.419], [-4.013, 6.02, 0.0], [-4.013, 10.033, 0.0], [0.0, 2.007, 0.0], [0.0, 6.02, 0.0], [2.007, 6.02, 1.419], [-2.007, 6.02, 1.419], [-2.007, 10.033, 1.419], [2.007, 2.007, 1.419], [-2.007, 4.013, 2.838], [-2.007, 8.027, 2.838], [-6.02, 8.027, 2.838], [2.007, 4.013, 2.838], [4.013, 4.013, 4.257], [0.0, 4.013, 4.257], [0.0, 8.027, 4.257], [-4.013, 8.027, 4.257], [0.089, 1.994, 5.657], [-0.116, 6.054, 5.645], [-4.025, 6.034, 5.721], [-3.977, 10.01, 5.714], [-2.032, 2.061, 6.846], [-5.96, 9.942, 7.179], [-2.055, 6.165, 7.219], [-1.992, 10.006, 7.206], [1.949, 4.139, 8.242], [-1.98, 3.994, 8.334], [-6.14, 7.914, 8.743], [-1.992, 8.141, 8.877], [0.05, 3.59, 9.625], [-0.322, 0.403, 9.851], [0.181, 7.534, 9.862], [-1.894, 4.489, 10.81], [-4.751, 7.402, 10.862], [0.738, 1.99, 11.07], [-2.862, 8.902, 11.304], [-0.36, 5.958, 11.641], [2.393, 3.393, 11.778], [-3.73, 5.336, 11.976], [-1.163, 2.74, 12.177], [-6.544, 8.252, 12.337], [-1.256, 7.928, 12.969], [1.453, 5.228, 13.087], [-3.91, 10.676, 13.202], [-2.74, 6.468, 14.013], [-0.053, 3.746, 14.09], [-5.337, 9.161, 14.183], [-2.088, 9.762, 14.364], [3.238, 4.476, 14.468], [0.578, 7.118, 14.353], [-4.58, 7.237, 15.383], [0.761, 1.932, 15.425], [-1.919, 4.593, 15.352], [-3.081, 8.741, 16.361], [2.242, 3.414, 16.427], [-0.415, 6.081, 16.349], [-6.456, 8.106, 16.701], [-1.09, 2.745, 16.714], [-3.757, 5.402, 16.634], [-3.946, 10.62, 17.678], [1.436, 5.254, 17.71], [-1.224, 7.935, 17.636], [-5.433, 9.1, 18.697], [-0.051, 3.739, 18.708], [-2.693, 6.399, 18.593]]}}], "notes_on_the_results": {"notes": ["at hole barriers under 0.02 eV the Fermi level is inside r²SCAN's own valence band, whose holes may hold the barrier up", "the search could add or remove atoms at the chemical potentials given, as if from a reservoir, and the interface energy includes what that gained; had the two crystals been their only source, with pure elements left over, the same cells would give 0.95 J/m², or less if those elements reacted in turn"]}, "run_times": ["structure search with the learned potential PET-MAD, 7 runs (106 to 200 atoms): 510 to 1,082 s each on 16 vCPUs (AMD EPYC, Intel Xeon).", "r²SCAN relaxation in our DFT code, 3 runs (106 to 168 atoms): 261 to 300 s each on 16 vCPUs (AMD EPYC).", "r²SCAN single point in our DFT code (136 atoms): 295 s on 60 vCPUs (AMD EPYC).", "r²SCAN single point in our DFT code, 2 runs (168 to 186 atoms): 99 to 294 s each on 60 vCPUs (AMD EPYC).", "r²SCAN relaxation in our DFT code (186 atoms): 162 s on 60 vCPUs (AMD EPYC).", "r²SCAN single point in our DFT code (106 atoms): 111 s on 16 vCPUs (AMD EPYC)."]}